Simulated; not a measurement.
{"series": "XPS lines: one dangling bond's passivants (at H133, a dangling bond on Si, backed by two Si and one O) in a stack of SiO₂ on Si(001), by the passivant", "what_changes": "the passivant. The atom with the hole differs too, as each member says", "about": "These values are gathered from the members' own records, and the series may have further members that aren't given here. A pair of members is compared in the methods that have both. The methods disagree on it if two put it in opposite orders, each by more than any stated margin, and it's otherwise too close to tell if one is within that margin. Signs are counted likewise. A percentage is null where the mean size is within the margin. Agreement between methods doesn't show that they're right.", "quantities": [{"quantity": "the change that the defect makes in an atom's O 1s binding energy, in eV, with the defect in charge 0", "methods_and_checks": ["XPS binding energies by ΔSCF in VASP 6.6.1, with plane waves to 420 eV and PAW potentials, in the screened hybrid HSE06, the meta-GGA r²SCAN and the GGA PBEsol, each self-consistent. A binding energy is the total energy with one core electron taken from one atom, less the ground state's, with the atoms held. The valence electrons relax about the hole. The hole is spherical and has no spin, and the other core electrons are frozen, so there are no multiplets, spin–orbit splittings, satellites or widths. The structures were relaxed beforehand in our DFT code's HSE06. The runs have the one k-point (¼, ¼, ¼). The electron leaves the cell, and the hole's periodic images are removed by this study's own solution of Komsa and Pasquarello's model, with the layers' calculated optical permittivities. That leaves a lone hole at its nearest interface, with the thick layer on each side going on for ever, and with any layer of under 8.5 Å between them as it is. No layer has free carriers. The defect has the lowest form that a search found near its site, from starts that were built by rule or proposed by learned potentials. It's named as it was built, and its bonds show what it became. Only a few of the added and near atoms have a hole. Most near ones were picked for a bond to an added atom or for the largest change of their potential in our DFT code, so they aren't typical. Each charge has the spin that a search for lower electronic states found in our DFT code, and keeps it with the hole. Of the charges that stayed at the defect, those given are up to three that HSE06 has lowest as the Fermi level crosses the gap of Si, with the one at its top, and the neutral one of a bare O vacancy. None under −4 was tried, and those over +4 only for some impurities and added protons. The defect's own images are removed by that model too, with static permittivities, and its cell is lined up with the clean stack at the far atoms. Each binding energy is calculated as a difference from the same line in a gas, and put on an absolute scale by the measured O 1s at 539.9 eV in H₂O (as given in Huang, J. Chem. Theory Comput., 20, 7990, 2024). A shift uses no measured value. The valence edge of Si is its bulk's, at the layer's middle in the clean stack, in each functional's own bands, and a crystal's includes spin–orbit coupling. Its distance from this cell's last filled level is our DFT code's, with r²SCAN's for PBEsol. A measurement from the Fermi level is higher by that level's height over the edge. Against measurements, this study's HSE06 values (r²SCAN's at metals) were off on average by 0.32 eV (28.4%) in 55 shifts of atoms at interfaces or defects (with the right sign in 50 of the 51 of 0.3 eV or more), 0.33 eV (12.1%) in 16 shifts between layers (with the right sign in 16 of the 16 of 0.3 eV or more) and 0.42 eV (42% of a typical shift of 1 eV) in 38 lines counted from another element's or from a metal's Fermi level. Our marks are 25% with nine right signs in ten for each of the first two groups, and 0.5 eV for the third. By those, the first misses. Without GeO₂'s values, whose miss led us to change Ge's PAW file, the first group was 0.29 eV (26.6%) off, and the first misses. 49 more measured values have no calculated one. A measured peak's assignment to a bonding is itself often inferred, and some were measured on another shell, as Ga's and Ge's 3d. Of the shifts in the first two groups, O's 12 were 0.50 eV (32.1%) off. As a test of the frozen core, HSE06's shifts between gas molecules were set against all-electron ΔSCF in PySCF: O 1s was, on average over 15 shifts, 0.02 eV (1%) off. Each value is one atom's, in one small model, and atoms of one bonding differ by a few tenths of an eV in a glass. The core is frozen but for the hole."], "members": [{"member": "a dangling bond on Si, backed by two Si and one O, with F (built at H133), 0.7 Å into the Si from interface 1: O181, 2.0 Å from the defect's centre, with bonds to two Si", "HSE06": 0.16, "r²SCAN": 0.16, "PBEsol": 0.15}, {"member": "a dangling bond on Si, backed by two Si and one O, with P in place of the Si (built at H133 and Si128), 1.1 Å into the Si from interface 1: O181, bonded to the added P, with bonds to one P and one Si", "HSE06": 0.18, "r²SCAN": 0.19, "PBEsol": 0.19}], "agreement": {"margin": 0.1, "all methods": {"on_each_member's_sign": {"agree": 2, "disagree": 0}, "on_each_pair's_order": {"agree": 0, "disagree": 0, "too_close_to_tell": 1}}, "r²SCAN against HSE06": {"on_each_member's_sign": {"agree": 2, "disagree": 0}, "on_each_pair's_order": {"agree": 0, "disagree": 0, "too_close_to_tell": 1}, "mean_difference": 0.005, "mean_absolute_difference_as_percent_of_the_mean_size": 2.9, "mean_absolute_difference_in_changes_between_members_as_percent_of_their_mean_size": null}, "PBEsol against HSE06": {"on_each_member's_sign": {"agree": 2, "disagree": 0}, "on_each_pair's_order": {"agree": 0, "disagree": 0, "too_close_to_tell": 1}, "mean_difference": 0.0, "mean_absolute_difference_as_percent_of_the_mean_size": 5.9, "mean_absolute_difference_in_changes_between_members_as_percent_of_their_mean_size": null}}}, {"quantity": "the change that the defect makes in an atom's Si 2p binding energy, in eV, with the defect in charge 0", "methods_and_checks": ["XPS binding energies by ΔSCF in VASP 6.6.1, with plane waves to 420 eV and PAW potentials, in the screened hybrid HSE06, the meta-GGA r²SCAN and the GGA PBEsol, each self-consistent. A binding energy is the total energy with one core electron taken from one atom, less the ground state's, with the atoms held. The valence electrons relax about the hole. The hole is spherical and has no spin, and the other core electrons are frozen, so there are no multiplets, spin–orbit splittings, satellites or widths. The structures were relaxed beforehand in our DFT code's HSE06. The runs have the one k-point (¼, ¼, ¼). The electron leaves the cell, and the hole's periodic images are removed by this study's own solution of Komsa and Pasquarello's model, with the layers' calculated optical permittivities. That leaves a lone hole at its nearest interface, with the thick layer on each side going on for ever, and with any layer of under 8.5 Å between them as it is. No layer has free carriers. The defect has the lowest form that a search found near its site, from starts that were built by rule or proposed by learned potentials. It's named as it was built, and its bonds show what it became. Only a few of the added and near atoms have a hole. Most near ones were picked for a bond to an added atom or for the largest change of their potential in our DFT code, so they aren't typical. Each charge has the spin that a search for lower electronic states found in our DFT code, and keeps it with the hole. Of the charges that stayed at the defect, those given are up to three that HSE06 has lowest as the Fermi level crosses the gap of Si, with the one at its top, and the neutral one of a bare O vacancy. None under −4 was tried, and those over +4 only for some impurities and added protons. The defect's own images are removed by that model too, with static permittivities, and its cell is lined up with the clean stack at the far atoms. Each binding energy is calculated as a difference from the same line in a gas, and put on an absolute scale by the measured Si 2p at 107.3 eV in SiH₄ (as given in Ozaki, arXiv:1607.05544, 2016). A shift uses no measured value. The valence edge of Si is its bulk's, at the layer's middle in the clean stack, in each functional's own bands, and a crystal's includes spin–orbit coupling. Its distance from this cell's last filled level is our DFT code's, with r²SCAN's for PBEsol. A measurement from the Fermi level is higher by that level's height over the edge. Against measurements, this study's HSE06 values (r²SCAN's at metals) were off on average by 0.32 eV (28.4%) in 55 shifts of atoms at interfaces or defects (with the right sign in 50 of the 51 of 0.3 eV or more), 0.33 eV (12.1%) in 16 shifts between layers (with the right sign in 16 of the 16 of 0.3 eV or more) and 0.42 eV (42% of a typical shift of 1 eV) in 38 lines counted from another element's or from a metal's Fermi level. Our marks are 25% with nine right signs in ten for each of the first two groups, and 0.5 eV for the third. By those, the first misses. Without GeO₂'s values, whose miss led us to change Ge's PAW file, the first group was 0.29 eV (26.6%) off, and the first misses. 49 more measured values have no calculated one. A measured peak's assignment to a bonding is itself often inferred, and some were measured on another shell, as Ga's and Ge's 3d. Of the shifts in the first two groups, Si's 36 were 0.20 eV (10.8%) off. As a test of the frozen core, HSE06's shifts between gas molecules were set against all-electron ΔSCF in PySCF: Si 2p was, on average over 5 shifts, 0.26 eV (12%) too large. Each value is one atom's, in one small model, and atoms of one bonding differ by a few tenths of an eV in a glass. The core is frozen but for the hole."], "members": [{"member": "a dangling bond on Si, backed by two Si and one O, with F (built at H133), 0.7 Å into the Si from interface 1: Si128, bonded to the added F, with bonds to two Si, one F and one O", "HSE06": 0.85, "r²SCAN": 0.83, "PBEsol": 0.76}, {"member": "a dangling bond on Si, backed by two Si and one O, with P in place of the Si (built at H133 and Si128), 1.1 Å into the Si from interface 1: Si112, bonded to the added P, with bonds to three Si and one P", "HSE06": 0.28, "r²SCAN": 0.27, "PBEsol": 0.24}], "agreement": {"margin": 0.1, "all methods": {"on_each_member's_sign": {"agree": 2, "disagree": 0}, "on_each_pair's_order": {"agree": 1, "disagree": 0}}, "r²SCAN against HSE06": {"on_each_member's_sign": {"agree": 2, "disagree": 0}, "on_each_pair's_order": {"agree": 1, "disagree": 0}, "mean_difference": -0.015, "mean_absolute_difference_as_percent_of_the_mean_size": 2.7, "mean_absolute_difference_in_changes_between_members_as_percent_of_their_mean_size": 1.8}, "PBEsol against HSE06": {"on_each_member's_sign": {"agree": 2, "disagree": 0}, "on_each_pair's_order": {"agree": 1, "disagree": 0}, "mean_difference": -0.065, "mean_absolute_difference_as_percent_of_the_mean_size": 11.5, "mean_absolute_difference_in_changes_between_members_as_percent_of_their_mean_size": 8.8}}}]}